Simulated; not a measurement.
{"formula": "Au8Sn", "space_group": "Immm", "property": "optical response and colour of a metal", "method": {"name": "r²SCAN", "program": "dft", "known_error": "In our tests on 21 metals, its reflectance near 633 nm missed the measured one by 4 percentage points in the median, but by 19 to 28 in copper, TiN and AuAl₂, and in an earlier test by 38 in VN."}, "notes": ["The spectrum is that of independent particles, without local fields or spin–orbit coupling. The free electrons' damping isn't calculated, but taken as 0.1 eV. The transitions between bands are smeared by 0.1 eV, and their lifetimes, which would smooth peaks and dips, are left out.", "A reflectance is a flat surface's at normal incidence, and the colour is that of its mirror reflection in daylight. They and ε are means over polarisations. The film is free-standing and has that mean ε, and the sunlight is AM1.5G. The sphere is far smaller than the wavelength, and a value for a range is a mean over photon energy.", "r²SCAN puts the filled d bands of Au too high, so any transitions from them begin too low, in a true metal by some tenths of an eV.", "The lowest plasmon is taken as the first energy at which ε₁ rises through zero with an ε₂ under 2, or under 5 if that zero is sharp."], "values": {"unscreened_plasma_energy_of_free_electrons_eV": 6.96, "least_unscreened_plasma_energy_over_polarisations_eV": 6.78, "polarisation_of_plasmon_and_onset": "none, as they are those of the mean ε", "lowest_plasmon_eV": null, "interband_onset_eV": null, "reflectance_percent": {"450 nm": 53, "550 nm": 67, "633 nm": 79, "650 nm": 81}, "permittivity_at_633_nm": {"ε1": -14, "ε2": 7.7}, "interband_ε2": {"0.5 eV": 131, "0.75 eV": 66, "1 eV": 30, "1.25 eV": 14, "1.5 eV": 10, "2 eV": 6.9, "3 eV": 7.6, "5 eV": 5.2}, "plasmonic_quality_−ε1/ε2_at_633_nm": 1.8, "colour_CIELAB": {"L*": 86, "a*": 4, "b*": 14, "C*": 14}, "sunlight_absorbed_by_an_opaque_piece_percent": 22, "daylight_through_a_10_nm_film_percent": 41, "width_of_hyperbolic_range_eV": 0.0, "absorption_of_a_small_sphere_in_water_um2_per_um3": {"400 to 700 nm": 27, "700 to 1350 nm": 1.9}, "mean_interband_ε2_from_800_to_2500_nm": 42}, "structure": {"cell": {"a": 4.193, "b": 8.789, "c": 8.847}, "sites": [["Au", "4g", 0, 0.3347, 0], ["Au", "4i", 0, 0, 0.335], ["Au", "8l", 0, 0.3318, 0.3319], ["Sn", "2a", 0, 0, 0]], "relaxed_in": "r²SCAN", "starting_structure": "a calculated one from the Alexandria database"}, "ground_state": {"method": "r²SCAN", "program": "dft", "energy_above_hull_meV_per_atom": 41, "magnetic_order": "none"}, "notes_on_the_results": {"notes": ["The free electrons' plasma energy is 6.96 eV (7.3 along a, 6.8 along b and 6.8 along c). The mean ε₁ first rises through zero at 4.98 eV, but with an ε₂ of 5.2 that is too damped to count as a plasmon. The mean ε has no plasmon up to 23 eV.", "The mean ε₂ of the transitions between bands is already over 1 at 0.3 eV, the lowest energy that is looked at, so no onset is given.", "At 633 nm, depending on the polarisation, it reflects 78% along a, 80% along b and 80% along c, a contrast of 3 points by the unrounded values.", "The absorption of a small sphere of it in water has no strong, clear peak between 0.5 and 5 eV, but rises to 70 μm² per μm³ by 5 eV. The sphere's plasmon needs ε₁ near −3.5 and a small ε₂.", "From 6.37 eV to 6.76 eV, ε₁ is negative for one polarisation and positive for another, and that is the widest of several such stretches. But to count as hyperbolic it has to be larger in size than ε₂ in both, and no such range is 0.05 eV wide. Within that stretch it comes nearest at 6.67 eV, where ε is 0.19 + 5.5i along a, −0.13 + 5.3i along b and −0.17 + 5.3i along c.", "The remaining notes are on the crystal's structure and ground state.", "The crystal's structure is within 0.1 Å of space group I4/mmm."]}, "run_times": {"this_property": ["r²SCAN single point with independent-particle optics (9 atoms, 375 k-points, 135 bands, k·p interpolation between the k-points): 2.0 min on 4 vCPUs (AMD EPYC)."]}}